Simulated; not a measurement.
{"formula": "TmPt2Si2", "space_group": "I4/mmm", "property": "electron–phonon coupling and superconductivity", "method": {"name": "An attempt at harmonic phonons and their coupling to the electrons by linear response in r²SCAN, without spin–orbit coupling, and then at the isotropic Eliashberg equations, with an assumed μ* of 0.13, the conventional value (arXiv:cond-mat/9604124), which we take at the phonons' root mean square energy", "program": "our DFT code", "known_error": "In our tests, several metals that have been made had an imaginary phonon in PBEsol, and of the 48 that didn't, three had one in r²SCAN."}, "notes": ["Our DFT code relaxed the crystal again in r²SCAN, where its volume is the same. Linear response gave its harmonic phonons and their coupling to the electrons, on a mesh that stands for a supercell 12 Å wide. The electrons' smearing of 0.4 eV, with which the phonons were calculated, can hide a weak charge-density wave. For the sums over the Fermi surface, the phonons and their coupling were interpolated onto a much denser mesh.", "The 4f moments of Tm, which would break the pairs and could remove any transition, are left out. Spin–orbit coupling is left out, which may matter with Pt.", "The remaining notes are on the crystal's structure and ground state.", "A real form can lie above another if it is made at high pressure or temperature. DFT can also misrank two forms, as r²SCAN puts rutile above anatase, and hcp Co above bcc.", "Tm is calculated as trivalent, with its 4f electrons held in the core, so their moment and levels are left out. Its PAW file is pslibrary's, regenerated with an added f projector that was set by agreement with VASP.", "The ground state's values with spin–orbit coupling are our DFT code's without it, plus the changes that VASP finds in r²SCAN, since our DFT code can't add it with our PAW files that hold 4f electrons in the core."], "caution": "Some of these results are doubtful; see the notes after them.", "values": {"electron_phonon_coupling_lambda": null, "superconducting_temperature_without_4f_moments_K": null}, "structure": {"cell": {"a": 4.147, "c": 9.767}, "sites": [["Tm", "2a", 0, 0, 0], ["Pt", "4d", 0, 0.5, 0.25], ["Si", "4e", 0, 0, 0.3825]], "relaxed_in": "r²SCAN", "starting_structure": "a measured one from the Crystallography Open Database"}, "ground_state": {"method": "r²SCAN", "program": "our DFT code", "energy_above_hull_meV_per_atom": 65, "magnetic_order_without_4f_moments": "none"}, "notes_on_the_results": {"notes": ["No value is given. In r²SCAN it has an imaginary harmonic phonon, of 2.7i meV at q = (0.25, 0, 0.5) in the reciprocal axes of the cell that is given. The crystal may distort, or be held by its atoms' own motion, or the functional may be wrong. A mode this small can also come from too few k-points. In that phonon, Pt has 58% of the atoms' mean square displacement and Si 37%. That displacement is 100% in the plane of a and b. Of the mean square motion between Pt and its nearest neighbours (Si), 6% is along the bonds and the rest across them. There were 2 runs, in which the phonons' mesh, the k-points and the Fermi surface's mesh stood for supercells of the following widths. At 12, 35 and 117 Å, some phonons came out imaginary between the calculated wavevectors, and λ was 1.14. At 15, 46 and 122 Å, a calculated phonon was imaginary, at 2.7i meV. The last run that gave numbers is the one at 12, 35 and 117 Å.", "The run's numbers follow all the same. They may be far off.", "Coupling: λ = 1.14, with 0.51 states per eV per atom at r²SCAN's Fermi level. The phonons that couple have a logarithmic mean of 7.6 meV and a root mean square of 14.7 meV, so λ⟨ω²⟩ = 245 meV². That product goes inversely as the mass of the atoms that move, so it weighs light atoms most, and compares the strength of scattering only between crystals of like masses. The highest phonon is 59.7 meV.", "Phonons under 6.9 meV give half of λ. By wavevector, the 35% of the zone that couples most strongly gives half. The three lowest of the 15 branches give 64%. By the atoms that move, Tm gives 0.17, Pt gives 0.82 and Si gives 0.14.", "Transition: the isotropic Eliashberg equations give 6.3 K with an assumed repulsion of μ* = 0.13 at the phonons' root mean square energy, 7.4 K with 0.10 and 5.4 K with 0.16. McMillan's formula gives 6.5 K, and Allen and Dynes's 7.0 K.", "The anisotropic equations, which let the gap vary over the Fermi surface as it can in a clean crystal, and follow the density of states away from the Fermi level, give 6.9 K. At a quarter of that temperature, the middle 90% of the states at the Fermi level have gaps of 0.73 to 1.52 meV, a spread of 71% of their mean.", "The coupling makes the electrons 1 + λ = 2.14 times as heavy, and with that their heat capacity over the temperature is γ = 12.82 mJ/(mol K²) per formula unit. The bands alone give a plasma energy of E = 5.2 eV and a Fermi speed of v = 0.59 × 10⁶ m/s, in the mean over directions. Without defects, the London penetration depth is then ħc√(1 + λ)/E = 55 nm. Mitrović's fit gives a superconducting gap of Δ = 1.08 meV for the isotropic transition, and so a coherence length of ħv/(πΔ(1 + λ)) = 53 nm.", "With an eighth of the points on the mesh for the Fermi surface, λ comes out within 1%, and the transition within 0.1 K. The full mesh's density of states is within 3% of the converged one. These numbers are from the run at 12, 35 and 117 Å. At q = (0.5, 0, 0.5) in the reciprocal axes of the cell that is given, where a distortion would double the primitive cell, the phonons are merely interpolated, so an instability there could be missed. The usual correction of the interpolated phonons, from a finer mesh of k-points, couldn't be had, so they are interpolated plainly, which can put λ a fifth or more off.", "The remaining notes are on the crystal's structure and ground state.", "The crystal lies 65 meV per atom above another structure of this formula, one built by analogy with a form of ErPt₂Si₂, in space group P4/nmm."]}, "run_times": {"this_property": ["Our DFT code, r²SCAN single point, 2 runs (5 atoms): 5 s (128 k-points) and 14 s (1,125 k-points) on 4 vCPUs (Intel Xeon).", "Our DFT code, r²SCAN relaxation (5 atoms, 512 k-points, 3 steps): 10 s on 4 vCPUs (Intel Xeon).", "Our DFT code, r²SCAN DFPT electron–phonon coupling with its ground state, Boltzmann resistivity and Eliashberg equations (5 atoms, 432 k-points, 16-point q-mesh, 16,000-point fine k- and q-mesh): 48 min on 16 vCPUs (Intel Xeon).", "Our DFT code, r²SCAN DFPT electron–phonon coupling with its ground state, Boltzmann resistivity and Eliashberg equations, stopped early after an imaginary phonon (5 atoms, 864 k-points, 32-point q-mesh): 2.3 min on 60 vCPUs (Intel Xeon).", "Together these used 15 vCPU-hours."]}}